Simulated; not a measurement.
{"formula": "Cs2PuBr4F2", "space_group": "C2/m", "property": "band gap", "method": {"name": "HSE06, without phonons or spin–orbit coupling", "program": "dft", "known_error": "We have no test on such magnets, and in our tests on four magnetic dioxides of actinides HSE06 missed the measured gap by 0.3 eV on average."}, "notes": ["The least direct gap is taken within one spin.", "Spin–orbit coupling, which is left out, splits a partly filled f shell, and may change this gap markedly.", "Coordinates of k are in the reciprocal axes of the conventional cell.", "The remaining notes are on the crystal's structure and ground state.", "A partly filled 5f shell has several states in r²SCAN, and a calculation can end in one that is up to 0.1 eV per atom above the lowest, with another gap and another ranking of the magnetic orders.", "r²SCAN puts the filled 5f levels of plutonium too high and the empty ones too low, so the real gap may be much wider than r²SCAN's, as it was by 1.5 to 2 eV in our tests of three dioxides.", "r²SCAN+rVV10 can choose the wrong magnetic order, or give one to a crystal that really has none."], "caution": "The crystal's structure or ground state is in some doubt; see the notes after the results.", "structure": {"cell": {"a": 12.212, "b": 8.003, "c": 6.061, "beta": 101.95}, "sites": [["Cs", "4i", 0.3309, 0, 0.6713], ["Pu", "2a", 0, 0, 0], ["Br", "8j", 0.1002, 0.2556, 0.7986], ["F", "4i", 0.1374, 0, 0.2691]], "relaxed_in": "r²SCAN+rVV10", "starting_structure": "a calculated one from the Alexandria database"}, "values": {"band_gap_eV": 2.34, "gap_type": "indirect", "valence_top_at": "zone-boundary point k = (0, 0, 0.5)", "conduction_bottom_at": "zone-boundary point k = (0.5, 0.5, 0)", "least_direct_gap_eV": 2.44, "least_direct_gap_at": "zone-boundary point k = (0, 0, 0.5)", "band_gap_with_spin_orbit_eV": null}, "ground_state": {"method": "r²SCAN+rVV10", "program": "dft", "energy_above_hull_meV_per_atom": 63, "band_gap_eV": 1.24, "band_gap_with_spin_orbit_eV": 1.15, "magnetic_order": "ferromagnetic", "kind_of_order_is_decided_in_this_method": false}, "notes_on_the_results": {"notes": ["Both edges belong to the majority spin.", "HSE06 with spin–orbit coupling isn't set up here for magnets. The change that the coupling makes in r²SCAN+rVV10 would leave a gap of 2.24 eV, but what it does to this partly filled shell there needn't hold in HSE06.", "The remaining notes are on the crystal's structure and ground state.", "The ground state's moments on plutonium are the spins alone, without the orbital moments that spin–orbit coupling brings. The real moments on plutonium, and their order, may be quite different, or they may vanish.", "The magnetic order is undecided, since the lowest states are too close to rank with confidence.", "The gap depends on the order: in r²SCAN+rVV10 and on the same k-points, another state, with opposed spins and no net moment, has a gap that is 0.10 eV wider."]}, "run_times": {"this_property": ["HSE06 single point with band energies, 2 runs (9 atoms, 36 k-points, bands at 6 k-points, spin-polarised): 5.5 to 6.0 min each on 16 vCPUs (Intel Xeon).", "PBEsol+U single point, 2 runs (9 atoms, 9 k-points, spin-polarised): 13 to 18 s each on 4 vCPUs (Intel Xeon).", "PBEsol+U search for the lowest filling of the orbitals (9 atoms, 9 k-points, spin-polarised, light settings): 52 s on 4 vCPUs (Intel Xeon).", "Together these used 3.2 vCPU-hours."]}}